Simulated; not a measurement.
{"formula": "Pd3P2Se6S2", "space_group": "P-3m1", "property": "refractive index and optical absorption", "method": {"name": "r²SCAN+rVV10 by independent particles, moved to HSE06's gap, without excitons, local fields, phonons or spin–orbit coupling", "program": "dft", "known_error": "In our tests on 54 crystals with direct gaps over 1.2 eV, it missed the refractive index measured below the gap by 3% on average, while Abbe numbers were about a quarter too high, and absorption near the edge was often only half the measured."}, "notes": ["Local fields would lower the index and the absorption most for light polarised perpendicular to its layers. In our tests on four layered semiconductors, that index less the one within the layers was 0.2 to 0.6 too high, so a large birefringence may be half the real one, and a small one many times too small or of the wrong sign.", "The onsets share the error of HSE06's gap. In our tests on nine compounds of Pd, Pt or Ir without moments, none an oxide, fluoride or chloride, HSE06 missed the measured gap by 0.3 eV on average, either way.", "The remaining notes are on the crystal's structure and ground state.", "The gap in r²SCAN+rVV10 is typically 20 to 30% too narrow, by our tests."], "caution": "Some of these results are doubtful; see the notes after them.", "structure": {"cell": {"a": 7.149, "c": 7.353}, "sites": [["Pd", "3e", 0.5, 0, 0], ["P", "2d", "1/3", "2/3", 0.35], ["Se", "6i", 0.175, 0.825, 0.1923], ["S", "2d", "1/3", "2/3", 0.6109]], "relaxed_in": "r²SCAN+rVV10", "starting_structure": "a calculated one, made by putting other elements into a structure from the Materials Project or the Crystallography Open Database and relaxing it with the learned potential PET-OMat"}, "values": {"refractive_index_at_long_wavelengths": 2.74, "electronic_permittivity": 7.51, "refractive_index_at_589_nm": 3.13, "refractive_index_at_589_nm_by_polarisation": {"across c": 3.09, "along c": 3.22}, "birefringence_at_long_wavelengths": 0.153, "birefringence_at_589_nm": 0.13, "abbe_number": null, "onset_of_direct_absorption_at_1_per_μm_eV": 2.35, "onset_above_band_gap_eV": 0.22, "onset_of_direct_absorption_at_10_per_μm_eV": 2.76, "direct_absorption_at_589_nm_per_μm": 0, "efficiency_of_an_ideal_solar_cell_0.5_μm_thick_by_direct_absorption_percent": 14.8}, "ground_state": {"method": "r²SCAN+rVV10", "program": "dft", "energy_above_hull_meV_per_atom": 13, "magnetic_order": "none"}, "notes_on_the_results": {"notes": ["Every transition is moved up by 0.73 eV, which makes the least direct gap 2.19 eV, as in HSE06. The band gap in HSE06 is 2.13 eV, and without phonons nothing is absorbed between the two.", "The transition across r²SCAN+rVV10's least direct gap, at A, is forbidden or nearly so: its Kane energy 2|p|²/m is under 0.01 eV. The first transition at that point whose mean Kane energy is 1 eV or more lies 1.51 eV higher.", "Some polarisation reaches 1 per μm at 2.28 eV, and at 2.44 eV all of them do, a spread of 0.16 eV. By axis, it is first reached at 2.28 eV across c and 2.44 eV along c.", "Up to 9 eV, the mean ε₂, smoothed, has peaks of 11 at 3.2 eV and 8.2 at 5.3 eV.", "The mean index rises by 0.4575 from 656 to 486 nm, for an Abbe number of 4.7, which doesn't count, since the crystal absorbs at or near those wavelengths.", "Sunlight (AM1.5G) offers 11.9 mA/cm² above the band gap of 2.13 eV, of which a film 500 nm thick on a mirror, with no reflection at its front, absorbs 8.9 by direct transitions. With only the radiative loss of a perfect absorber with that gap, a film's efficiency would be 14.8%.", "Spin–orbit coupling, which is left out, narrows the band gap by 0.09 eV, and may move the onsets by as much. The absorption at 589 nm could then be much stronger."]}, "run_times": {"this_property": ["HSE06 single point with band energies (13 atoms, 4×4×4 k-mesh, bands at 4 k-points): 27 s on 16 vCPUs (AMD EPYC).", "r²SCAN+rVV10 single point with independent-particle optics, 2 runs (13 atoms, 4×4×4 k-mesh): 28 s (1 k-point for the optics, 35 empty bands) and 19 min (75 empty bands) on 4 vCPUs (AMD EPYC).", "Together these used 84 vCPU-minutes."]}}